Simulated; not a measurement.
{"series": "Exchange of hydroxide, oxide or water for C₆H₅NO₂, to give Hf(IV) with 1 × picolinate, at a net charge of q", "what_changes": "the net charge q, by protons", "about": "These values are gathered from the members' own records, and the series may have further members that aren't given here. A pair of members is compared in the methods that have both. The methods disagree on it if two put it in opposite orders, each by more than any stated margin, and it's otherwise too close to tell if one is within that margin. Signs are counted likewise. A percentage is null where the mean size is within the margin. Agreement between methods doesn't show that they're right.", "quantities": [{"quantity": "log₁₀ K of exchange, with 12 outer waters", "methods_and_checks": ["Single points in def2-TZVPD and SMD water, with any CCSD(T) in a local approximation (DLPNO) and near its basis limit, on B3LYP-D4's structures and vibrations of the lowest forms that a learned potential proposed, at 25 °C. Any CCSD(T) has ωB97M-V's outer waters. All methods share their arrangements, which scatter by about 6 kJ/mol a solute, so small differences between members may be chance. We found too few measured constants of this sort to check it. As a rough guide, this is the check of our binding constants. Against 553 binding constants that were measured, or follow from measured constants, ωB97M-V's values with 12 outer waters were 2.5 powers of ten off on average (50% of their mean size), with a mean error of +1.8."], "members": [{"member": "q = +2", "note": "[Hf(OH)₂(H₂O)₆]²⁺ + C₆H₅NO₂ ⇌ [Hf(C₆H₄NO₂)(OH)(H₂O)₅]²⁺ + 2 H₂O.", "ωB97M-V": 6.8, "PBE0-D3(BJ)": 7.7, "r²SCAN-D4": 5.2}, {"member": "q = 0", "note": "[Hf(OH)₄(H₂O)₂] + C₆H₅NO₂ ⇌ [Hf(C₆H₄NO₂)(OH)₃(H₂O)₂] + H₂O.", "ωB97M-V": 5.7, "PBE0-D3(BJ)": 4.3, "r²SCAN-D4": 4.1}, {"member": "q = −2", "note": "[Hf(OH)₆]²⁻ + C₆H₅NO₂ ⇌ [Hf(C₆H₄NO₂)(OH)₅]²⁻ + H₂O. Its record lists a doubt.", "ωB97M-V": 5.6, "PBE0-D3(BJ)": 4.7, "r²SCAN-D4": 4.5, "CCSD(T)": 6.0}], "agreement": {"margin": 0.5, "all methods": {"on_each_member's_sign": {"agree": 3, "disagree": 0}, "on_each_pair's_order": {"agree": 2, "disagree": 0, "too_close_to_tell": 1}}, "PBE0-D3(BJ) against ωB97M-V": {"on_each_member's_sign": {"agree": 3, "disagree": 0}, "on_each_pair's_order": {"agree": 2, "disagree": 0, "too_close_to_tell": 1}, "mean_difference": -0.467, "mean_absolute_difference_as_percent_of_the_mean_size": 17.7, "mean_absolute_difference_in_changes_between_members_as_percent_of_their_mean_size": 191.7}, "r²SCAN-D4 against ωB97M-V": {"on_each_member's_sign": {"agree": 3, "disagree": 0}, "on_each_pair's_order": {"agree": 2, "disagree": 0, "too_close_to_tell": 1}, "mean_difference": -1.43, "mean_absolute_difference_as_percent_of_the_mean_size": 23.8, "mean_absolute_difference_in_changes_between_members_as_percent_of_their_mean_size": 41.7}}}, {"quantity": "log₁₀ K of exchange, with no outer waters", "methods_and_checks": ["Single points in def2-TZVPD and SMD water, with any CCSD(T) in a local approximation (DLPNO) and near its basis limit, on B3LYP-D4's structures and vibrations of the lowest forms that a learned potential proposed, at 25 °C. Each species' form was chosen by ωB97M-V, allowing for outer waters, and so needn't be its lowest without them, or in another method. We found too few measured constants of this sort to check it. As a rough guide, this is the check of our binding constants. Against 553 binding constants that were measured, or follow from measured constants, ωB97M-V's values with no outer waters were 9.3 powers of ten off on average (185% of their mean size), with a mean error of +9.3."], "members": [{"member": "q = +2", "note": "[Hf(OH)₂(H₂O)₆]²⁺ + C₆H₅NO₂ ⇌ [Hf(C₆H₄NO₂)(OH)(H₂O)₅]²⁺ + 2 H₂O.", "ωB97M-V": 7.5, "PBE0-D3(BJ)": 7.5, "r²SCAN-D4": 5.8, "LC-ωPBE-D3(BJ)": 8.1}, {"member": "q = 0", "note": "[Hf(OH)₄(H₂O)₂] + C₆H₅NO₂ ⇌ [Hf(C₆H₄NO₂)(OH)₃(H₂O)₂] + H₂O.", "ωB97M-V": 6.4, "PBE0-D3(BJ)": 5.1, "r²SCAN-D4": 5.1, "LC-ωPBE-D3(BJ)": 5.6}, {"member": "q = −2", "note": "[Hf(OH)₆]²⁻ + C₆H₅NO₂ ⇌ [Hf(C₆H₄NO₂)(OH)₅]²⁻ + H₂O. Its record lists a doubt.", "ωB97M-V": 6.4, "PBE0-D3(BJ)": 5.6, "r²SCAN-D4": 6.0, "LC-ωPBE-D3(BJ)": 5.5, "CCSD(T)": 6.8}], "agreement": {"margin": 0.5, "all methods": {"on_each_member's_sign": {"agree": 3, "disagree": 0}, "on_each_pair's_order": {"agree": 1, "disagree": 0, "too_close_to_tell": 2}}, "PBE0-D3(BJ) against ωB97M-V": {"on_each_member's_sign": {"agree": 3, "disagree": 0}, "on_each_pair's_order": {"agree": 2, "disagree": 0, "too_close_to_tell": 1}, "mean_difference": -0.7, "mean_absolute_difference_as_percent_of_the_mean_size": 10.3, "mean_absolute_difference_in_changes_between_members_as_percent_of_their_mean_size": 118.2}, "r²SCAN-D4 against ωB97M-V": {"on_each_member's_sign": {"agree": 3, "disagree": 0}, "on_each_pair's_order": {"agree": 1, "disagree": 0, "too_close_to_tell": 2}, "mean_difference": -1.13, "mean_absolute_difference_as_percent_of_the_mean_size": 16.7, "mean_absolute_difference_in_changes_between_members_as_percent_of_their_mean_size": 118.2}, "LC-ωPBE-D3(BJ) against ωB97M-V": {"on_each_member's_sign": {"agree": 3, "disagree": 0}, "on_each_pair's_order": {"agree": 2, "disagree": 0, "too_close_to_tell": 1}, "mean_difference": -0.367, "mean_absolute_difference_as_percent_of_the_mean_size": 11.3, "mean_absolute_difference_in_changes_between_members_as_percent_of_their_mean_size": 136.4}}}, {"quantity": "the product's shortest bond from the centre to that ligand, in Å", "methods_and_checks": ["B3LYP-D4 in C-PCM water, with no outer waters. Each species' form was chosen by ωB97M-V, allowing for outer waters, and so needn't be its lowest without them, or in another method."], "members": [{"member": "q = +2", "note": "In [Hf(C₆H₄NO₂)(OH)(H₂O)₅]²⁺.", "B3LYP-D4": 2.114}, {"member": "q = 0", "note": "In [Hf(C₆H₄NO₂)(OH)₃(H₂O)₂].", "B3LYP-D4": 2.205}, {"member": "q = −2", "note": "In [Hf(C₆H₄NO₂)(OH)₅]²⁻.", "B3LYP-D4": 2.318}]}]}